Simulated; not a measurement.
{"formula": "La4PdAl", "space_group": "P2_1/m", "property": "optical response and colour of a metal", "method": {"name": "r²SCAN", "program": "dft", "known_error": "In our tests on 21 metals, its reflectance near 633 nm missed the measured one by 4 percentage points in the median, but by 19 to 28 in copper, TiN and AuAl₂, and in an earlier test by 38 in VN."}, "notes": ["The spectrum is that of independent particles, without local fields or spin–orbit coupling. The free electrons' damping isn't calculated, but taken as 0.1 eV. The transitions between bands are smeared by 0.1 eV, and their lifetimes, which would smooth peaks and dips, are left out.", "A reflectance is a flat surface's at normal incidence, and the colour is that of its mirror reflection in daylight. They and ε are means over polarisations. The film is free-standing and has that mean ε, and the sunlight is AM1.5G. The sphere is far smaller than the wavelength, and a value for a range is a mean over photon energy.", "r²SCAN misplaces the f levels of La, so the transitions from or to them are unreliable.", "The lowest plasmon is taken as the first energy at which ε₁ rises through zero with an ε₂ under 2, or under 5 if that zero is sharp. The strongest peak of energy loss can lie far higher. Over 8 eV ε₁ often grazes zero, so the plasmon can be many eV wide, and another zero could have counted. Its energy hasn't been tested against measurement."], "values": {"unscreened_plasma_energy_of_free_electrons_eV": 2.51, "least_unscreened_plasma_energy_over_polarisations_eV": 2.32, "polarisation_of_plasmon_and_onset": "in the direction in which the crystal conducts best", "lowest_plasmon_eV": 11.18, "interband_onset_eV": null, "reflectance_percent": {"450 nm": 56, "550 nm": 64, "633 nm": 65, "650 nm": 65}, "permittivity_at_633_nm": {"ε1": -9.7, "ε2": 23}, "interband_ε2": {"0.5 eV": 78, "0.75 eV": 55, "1 eV": 41, "1.25 eV": 36, "1.5 eV": 34, "2 eV": 22, "3 eV": 10, "5 eV": 5.5}, "plasmonic_quality_−ε1/ε2_at_633_nm": 0.42, "colour_CIELAB": {"L*": 84, "a*": -1, "b*": 6, "C*": 6}, "sunlight_absorbed_by_an_opaque_piece_percent": 36, "daylight_through_a_10_nm_film_percent": 23, "width_of_hyperbolic_range_eV": 0.0, "absorption_of_a_small_sphere_in_water_um2_per_um3": {"400 to 700 nm": 18, "700 to 1350 nm": 4.2}, "mean_interband_ε2_from_800_to_2500_nm": 45}, "structure": {"cell": {"a": 5.441, "b": 7.356, "c": 8.929, "beta": 97.77}, "sites": [["La", "2e", 0.1765, 0.25, 0.05], ["La", "2e", 0.7816, 0.25, 0.6194], ["La", "4f", 0.3159, 0.522, 0.7249], ["Pd", "2e", 0.6745, 0.25, 0.9406], ["Al", "2e", 0.233, 0.25, 0.4154]], "relaxed_in": "r²SCAN", "starting_structure": "a calculated one from the Alexandria database"}, "ground_state": {"method": "r²SCAN", "program": "dft", "energy_above_hull_meV_per_atom": 53, "magnetic_order": "none"}, "notes_on_the_results": {"notes": ["The free electrons' plasma energy is 2.51 eV (2.7 perpendicular to the bc plane, 2.5 along b and 2.3 along c). The plasmon is given for light polarised in the direction in which the crystal conducts best. That polarisation's ε₁ first rises through zero at 0.93 eV, but with an ε₂ of 38 that is too damped to count as a plasmon. The lowest zero that is sharp, or has little loss, is the plasmon at 11.18 eV.", "For light polarised in the direction in which the crystal conducts best, the ε₂ of the transitions between bands is already over 1 at 0.3 eV, the lowest energy that is looked at, so no onset is given. A clear window, in which it stays under 1 just above the plasmon, is looked for only where the plasmon lies under 5 eV.", "The absorption of a small sphere of it in water has no strong, clear peak between 0.5 and 5 eV, but rises to 97 μm² per μm³ by 5 eV. The sphere's plasmon needs ε₁ near −3.5 and a small ε₂.", "From 0.91 eV to 1.52 eV, ε₁ is negative for one polarisation and positive for another, and that is the widest of several such stretches. But to count as hyperbolic it has to be larger in size than ε₂ in both, and no such range is 0.05 eV wide. Within that stretch it comes nearest at 1.20 eV, where ε is −6.5 + 37i along c and 5.9 + 36i perpendicular to the bc plane."]}, "run_times": {"this_property": ["r²SCAN single point with independent-particle optics (12 atoms, 180 k-points, 269 bands, k·p interpolation between the k-points): 1.9 min on 16 vCPUs (AMD EPYC)."]}}